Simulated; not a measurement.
{"formula": "Zn3Ga7", "space_group": "C2/m", "property": "plasma frequency and Fermi velocity", "method": {"name": "r²SCAN", "program": "The DFT code and BoltzTraP2 26.3.1", "known_error": "In our tests on 28 metals, its plasma frequencies missed the measured ones by 13% in the median and were mostly too high, most of all in the magnets Fe and FeSn, at 1.7 and 2.6 times the measured."}, "notes": ["The sums over the Fermi surface are at 300 K, without spin–orbit coupling. The plasma frequency is Drude's, unscreened. All electrons are taken to have one mean free path λ, which isn't calculated. Correlations that make electrons heavier are left out."], "caution": "Some of these results are doubtful; see the notes after them.", "values": {"plasma_frequency_eV": 9.63, "rms_fermi_velocity_1e5_m_per_s": 13.3, "resistivity_times_mean_free_path_1e-16_ohm_m2": 7.52, "lowest_plasma_frequency_eV": 8.7, "highest_plasma_frequency_eV": 10.14, "resistivity_times_mean_free_path_along_best_axis_1e-16_ohm_m2": 6.7, "resistivity_times_mean_free_path_along_worst_axis_1e-16_ohm_m2": 9.08}, "structure": {"cell": {"a": 8.087, "b": 5.09, "c": 8.608, "beta": 103.14}, "sites": [["Zn", "2a", 0, 0, 0], ["Zn", "4i", 0.1777, 0, 0.7941], ["Ga", "2c", 0, 0, 0.5], ["Ga", "4i", 0.1946, 0, 0.2946], ["Ga", "4i", 0.3877, 0, 0.6008], ["Ga", "4i", 0.3846, 0, 0.0874]], "relaxed_in": "r²SCAN", "starting_structure": "a calculated one from the Alexandria database"}, "ground_state": {"method": "r²SCAN", "program": "dft", "energy_above_hull_meV_per_atom": 125, "magnetic_order": "none"}, "notes_on_the_results": {"notes": ["The plasma frequency is 10.14 eV along a, 9.99 along b and 8.70 normal to the ab plane, with a root mean square of 9.63. On their own k-mesh, these sums have 0.35 states per eV and atom at the Fermi level.", "The resistivity times λ is 6.70 × 10⁻¹⁶ Ω m² at 2° from a, 7.18 along b and 9.08 at 2° from the normal to the ab plane, with a harmonic mean of 7.52.", "A check of the slopes at some points suggests that the interpolation makes the plasma frequency about 4% too low."]}, "run_times": {"this_property": ["r²SCAN single point with band energies, 21 runs (10 atoms, 256 k-points): from 7 s (bands at 320 k-points) to 91 s (bands at 2,096 k-points) on 16 vCPUs, summing to 12 min.", "BoltzTraP2, band interpolation and Boltzmann transport, 4 runs (10 atoms, 9 bands): from 17 s (860 irreducible k-points) to 37 s (2,464 irreducible k-points) on 4 vCPUs (Intel Xeon), summing to 96 s.", "BoltzTraP2, band interpolation and Boltzmann transport, 2 runs (10 atoms, 9 bands): 2.0 min (7,040 irreducible k-points) and 9.2 min (14,676 irreducible k-points) on 32 vCPUs (AMD EPYC).", "Together these used 9.2 vCPU-hours."]}}